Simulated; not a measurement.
{"formula": "Li2FeBr4", "space_group": "Cmmm", "property": "electronic permittivity and Born charges", "method": {"name": "HSE06 perturbation theory, with the ions held, on the structure from r²SCAN+U (U = 2.5 eV on Fe), in its magnetic order", "program": "dft", "known_error": "In our tests of HSE06 on 15 magnetic insulators, beside four in which it gave no value or didn't finish, the electronic permittivity was typically 6% from the measured one, and no crystal's mean error was much over 10%, except in two compounds of Eu, whose values were 20 and 51% too high."}, "notes": ["The indices and the reflectance, at normal incidence, hold well below the gap and above the vibrations, and the polarisability is by Clausius and Mossotti's relation. A single permittivity is a mean over directions, and the single index and the reflectance follow from the mean electronic permittivity. The principal indices are listed lowest first, and the birefringence is their spread.", "Tensors have x along a and y in the plane of a and b, and a Born tensor is that of the atom at its site's listed position, with a row for each direction of the field. An element's sites are numbered in the structure's order.", "The structure's stability wasn't tested in HSE06.", "The remaining notes are on the crystal's structure and ground state.", "In our tests on five chlorides and bromides, the gap in r²SCAN with a U was up to 1.5 eV too narrow.", "r²SCAN+U can choose the wrong magnetic order, or give one to a crystal that really has none."], "caution": "Some of these results are doubtful; see the notes after them.", "values": {"electronic_permittivity": 3.42, "refractive_index": 1.85, "principal_refractive_indices": [1.806, 1.856, 1.885], "birefringence": 0.079, "reflectance_below_the_gap": 0.089, "electronic_polarisability_Å3_per_formula_unit": 17.5, "electronic_permittivity_tensor": [[3.26, 0, 0], [0, 3.45, 0], [0, 0, 3.55]], "born_charges_e": [{"site": "Li", "mean": 1.24, "tensor": [[1.24, -0.31, 0], [-0.35, 1.25, 0], [0, 0, 1.22]]}, {"site": "Fe", "mean": 2.08, "tensor": [[1.55, 0, 0], [0, 2.3, 0], [0, 0, 2.38]]}, {"site": "Br1", "mean": -1.11, "tensor": [[-0.92, 0, 0], [0, -1.17, 0], [0, 0, -1.24]]}, {"site": "Br2", "mean": -1.17, "tensor": [[-1.1, 0, 0], [0, -1.23, 0], [0, 0, -1.17]]}]}, "structure": {"cell": {"a": 7.832, "b": 10.814, "c": 3.877}, "sites": [["Li", "4e", 0.25, 0.25, 0], ["Fe", "2c", 0.5, 0, 0.5], ["Br", "4g", 0.2649, 0, 0], ["Br", "4j", 0, 0.2579, 0.5]], "relaxed_in": "r²SCAN+U (U = 2.5 eV on Fe)", "starting_structure": "a calculated one from the Materials Project"}, "ground_state": {"method": "r²SCAN+U", "program": "dft", "energy_above_hull_meV_per_atom": 2, "magnetic_order": "antiferromagnetic"}, "notes_on_the_results": {"notes": ["Those differ slightly, which adds to the error of any difference between the runs, and can by itself fail a check.", "The field's k-mesh was a little too coarse. So HSE06's response is corrected by half of the change that PBEsol+U shows from that mesh to a converged one, since HSE06's electronic permittivity changed by about that share in our tests. Uncorrected, the mean electronic permittivity is 3.37."]}, "run_times": {"this_property": ["HSE06 single point (14 atoms, 8 k-points, spin-polarised): 83 s on 16 vCPUs (AMD EPYC).", "HSE06 DFPT permittivity and Born charges with their ground state (14 atoms, 8 k-points, spin-polarised): 12 min on 16 vCPUs (AMD EPYC).", "PBEsol+U single point, 5 runs (14 atoms, spin-polarised): from 8 s (16 k-points, light settings) to 20 s (120 k-points) on 4 vCPUs (AMD EPYC), summing to 58 s.", "PBEsol+U search for the lowest filling of the orbitals, 2 runs (14 atoms, 8 k-points, spin-polarised, light settings): 8 s to 1.7 min each on 4 vCPUs (AMD EPYC).", "PBEsol+U single point with band energies, 2 runs (14 atoms, 120 k-points, spin-polarised): 11 s (bands at 28 k-points) and 15 s (bands at 71 k-points) on 16 vCPUs (AMD EPYC).", "PBEsol+U single point with band energies (14 atoms, 120 k-points, bands at 8 k-points, spin-polarised): 20 s on 4 vCPUs (AMD EPYC).", "PBEsol+U DFPT permittivity and Born charges with their ground state (14 atoms, 8 k-points, spin-polarised): 73 s on 4 vCPUs (AMD EPYC).", "PBEsol+U DFPT permittivity and Born charges with their ground state (14 atoms, 48 k-points, further k-points of its own for the field's response, spin-polarised): 42 s on 16 vCPUs (AMD EPYC).", "Together these used 4.2 vCPU-hours."]}}